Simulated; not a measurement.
{"film": "Mo", "face": "Mo(110)", "precursor": "MoH2Cp2", "co_reactants": ["(CH3)3CNH2"], "abbreviations": {"CpH": "cyclopentadiene, C5H6", "Cp": "cyclopentadienyl, C5H5"}, "about": "A calculated cycle of thermal atomic layer deposition (ALD), in growth on one face of the film itself, so it says nothing of nucleation on another material. Its values are calculated, and use a measurement only where they say so. The precursor and the process may never have been tried, and volatility wasn't calculated. * marks an adsorbed species, (g) a gas and (s) a solid. Formulas show which atoms are joined, and no multiple bonds.", "caveat": "In rev-vdW-DF2's tests of this slab with Cl, CO and an adatom, a finer k-mesh than the energies' moved an energy of adsorption by up to 0.03 eV (1.5%), a wider cell (where the site was the same) by 0.02 eV (0.8%), and more held layers by 0.02 eV (0.9%), where the percentages are of those energies' mean size. ", "series": ["Thermal ALD on Mo(110) with (CH3)3CNH2, in which the metal's precursor changes", "Thermal ALD on Mo(110) from MoH2Cp2, in which the co-reactant changes", "Thermal ALD from MoH2Cp2 and (CH3)3CNH2, in which the film or its face changes"], "conditions": "MoH2Cp2 at 10 Pa for 2 s, then (CH3)3CNH2 at 100 Pa for 10 s, each followed by 5 s in vacuum.", "method": {"slab": "The slab was cut from the crystal at rev-vdW-DF2's lattice (a = 3.149 Å), and is 6.7 Å thick, with its lowest 50% of atoms held.", "dft": "Plane-wave PAW DFT in our DFT code. Each adsorbed fragment and each step was calculated alone on a slab about 11 to 14 Å wide. Learned potentials proposed poses and paths, and rev-vdW-DF2 gave the structures and the adsorbates' harmonic vibrations. r²SCAN+rVV10, optB88-vdW and RPBE are single points on those. optB88-vdW is close kin to rev-vdW-DF2, so their agreement shows little. RPBE has no dispersion, and can leave a molecule unbound on those structures, which acts as a false barrier to its landing, so its kinetics means little for bulky precursors.", "network": "The steps were listed by rule: the loss of each ligand, the scissions of small fragments, chosen transfers of H and of ligands, and the ways to volatile products. A step outside that list may be faster. A metal complex or silane that any of our cycles doses is taken only in the pose in which it lands, even where a step makes it on the face. Some have a form that is lower by 0.2 to about 2 eV, so such a step can be far too slow. A larger ligand breaks down only by the one or two routes that a rough search with the learned potential PET-MAD found easiest, and takes H in one order. That choice matters: for one Ru precursor, adding other cycles' carbon fragments cut the growth 7 to 600 times, and the precursor's own deposition thousands of times.", "rates": "Harmonic transition-state theory, on the adsorbates' own modes less a saddle's lowest, with those under 50 cm⁻¹ raised to that, and ideal gases with their full entropy. There's no tunnelling, and equivalent paths count once. Diffusion and a molecule's landing in its adsorbed state are assumed to have no barrier. An atom joins or leaves a solid, with no barrier, as a bare adatom. On a flat face a lone one usually lies well above the solid, so the last ligand may leave more easily at a real step or island. A metal atom can also do so with one of the face's O, as at a kink, and in a further run with one halogen. Either can give etching, which may or may not be real. Where DFT's layers of a compound film's own elements, or of Al or Zn, gather into islands, atoms also pass straight between those and the solids, which can speed etching as well as growth, though a step's values are a lone adatom's. Other atoms first have to leave theirs.", "simulation": "Our own mean-field rate equations, with 15 sites a nm² and nothing fitted to measurements, ran from the clean face for up to 100 cycles. Residues can go on building up for thousands, so even a growth that isn't marked as still changing may later fall, or stop. By-products never return, one with a metal, Si or B but no C or H leaves no faster than its vapour pressure in that functional allows (where it isn't also a reactant, and the calculated solids and 100 Pa of O2 can make it up; RPBE's is often many powers of ten above the others', and can give false etching), and the face keeps its structure. In a cycle, residues stay on top and block the face, and a solid that their chemical potentials favour is only noted. The precursor was also run by itself, on the steps that all its cycles on this face share, and once more with its metal's carbides, nitrides, oxides and phosphides free to grow and one atomic layer of the film within reach. Any carbon of its own can also become graphite, with no barrier, in a third such run, and in no other. In those three its own O, and its N except on a nitride, are crowded as its other fragments are. No other solid has a surface of its own, so the model can miss the growth of an oxide that ends a real window. The cycles ended sooner only where they repeated exactly, or were very slow to integrate. Any others are marked as still changing if their deposit varied by over 5% plus 0.005 atoms a nm² in the last 30, unless they swing. A swing's mean can depend on the time steps. Bare foreign adatoms that are under 1e-20 a site name no solid, unless the face also holds islands of them, or bare carbon chains.", "crowding": "A fragment's binding weakens as in DFT's layers of it, or of one with the same two or more atoms other than H, and steeply beyond the densest, which a small cell can make too sharp for a large ligand. Any other, and NH3, is raised by the layer's spreading pressure times its van der Waals footprint, and if it's volatile by at most its binding. Any attraction in DFT's layers is left out, unless single atoms gather into islands. A gas with a calculated vapour pressure counts as volatile above 1e-4 Pa, a sharp switch that can itself start or stop the growth. Only this cycle's own layers lend their curves, so another cycle on this face may crowd the same fragment differently. A molecule that may lie on top of the layer takes almost no room, so one that evaporates slowly can pile up past a layer. A metal complex's saddle is raised as its reactants are, and any other by the mean of its two sides. There are no hydrogen bonds between unlike species, so NH3 and H2O are hindered too much. In 5678 of our rev-vdW-DF2 calculations of a fragment or a saddle in a layer of another, made after this rule was chosen, the mean rise was 0.52 eV, and 0.80 eV by this rule, whose mean error was 0.50 eV (77% of the rises' mean size). 40% of those layers were of O, CO, Cl or F, and 75% on pure metals. A full layer can jam, since a step's products need their whole size in it, which can give a false lack of growth. Growth can be very sensitive to those sizes: making one residue 7% smaller cut one cycle's a hundredfold, and giving fragments that differ only in H their own sizes, in place of one, moved some onsets by over 200 K, in several functionals alike. The model also assumes that H crowds only H, that bare metal atoms crowd only each other, that a co-reactant's own O, N, halogen, Si, B, Al or Zn species crowd only each other (but for O beside a halide or oxide precursor), and that all the rest crowd each other. In DFT's layers those groups do crowd each other. The assumption stands in for a real layer's defects and for reactions on top of it, so the groups' amounts can add up to more than a real face holds. One further run has a single group. Where a layer was calculated in two cells, and its lone fragment binds more strongly in the wider one than in the narrower, that gain is left out, as is any smaller repulsion."}, "checks_against_measurements": ["This model missed our pass mark against published processes (70% of each outcome right, and temperatures within 50 K, better than guessing their median and 75% in order). So did an earlier version, whose cases guided its changes. It ran at its own doses, on flat faces, and is fitted to no case, but wasn't built blind to any. Growth counted, self-limited or not, at any temperature that the paper tried, unless one foreign solid stayed favoured. The figures are rev-vdW-DF2's. Its new cases are too few for a pass. Of 6 processes that grew the metal, it grew it in 3, but all of those are just old cases with one more dose. In 6 that grew an oxide or a nitride, it grew no metal, but nothing else either. For 7 precursors, its temperatures of decomposition were a mean 219 K from the published ones (42% of the absolute temperature; +162 K with its sign), or 120 K (23%; +40 K) if their carbon can become graphite, against 85 K for guessing their median. Many of the published ones are only upper bounds, and one is disputed. On the old cases, which are no test of the changes, it grew the metal in 19 of the 24 that did (RPBE in 4, and rev-vdW-DF2 in 2 if every adsorbate crowds every other), and wrongly in 3 of the 11 that didn't. It was off by 78 K (16%; +58 K) in 18 lowest reported temperatures of growth, against 47 K for guessing, and by 267 K (50%; +255 K) in 8 of decomposition, or 126 K (24%; +37 K) with graphite, against 86 K. Temperatures outside 50 to 650 °C count as those ends, and without graphite 9 of the 15 precursors didn't decompose below 650 °C. Most of the processes that grew the metal burn the ligands of Ru, Rh or Ir, and none confirms the model's growth from a chloride, or of a silicide or an aluminide.", "Against the tabulated enthalpies of 26 whole reactions of 12 precursors (halides, carbonyls and RuO₄), for each molecule of precursor, the mean absolute error was 1.57 eV (47% of the mean size) in rev-vdW-DF2, 1.59 (47%) in r²SCAN+rVV10, 1.94 (57%) in optB88-vdW and 1.76 (52%) in RPBE. Every one was too far uphill in every method, so the methods' spread doesn't show this error. VASP repeated three of them in all but RPBE, and was a further 0.05 to 0.36 eV uphill (2% to 13% of the error). In rev-vdW-DF2, 93 differences between them of over 0.3 eV (5.1 on average) were 15% off, and 95% had the right sign. So rev-vdW-DF2 missed our pass mark (0.5 eV and 15%). For 3 that burn two precursors' ligands, the mean absolute error was 5.53 eV (8.9% of the mean size) in rev-vdW-DF2, 4.46 (7.1%) in r²SCAN+rVV10, 5.67 (9.1%) in optB88-vdW and 4.88 (7.8%) in RPBE. So rev-vdW-DF2 missed our pass mark (the same).", "Against 15 barriers of small molecules on Ru, Rh, Ir and NiAl, derived from measurements (three are those of functionals that match molecular beams, one of them RPBE), the mean absolute error was 0.41 eV (46% of the mean size) in rev-vdW-DF2, 0.50 (55%) in r²SCAN+rVV10, 0.35 (39%) in optB88-vdW and 0.16 (18%) in RPBE. On average rev-vdW-DF2 put the 7 from the gas 0.56 eV (77%) too low, the 5 splittings on the surface 0.29 eV (31%) too low and the 3 recombinations 0.28 eV (22%) too high. In rev-vdW-DF2, 29 differences between them of over 0.2 eV (0.87 on average) were 58% off, and 86% had the right sign. So rev-vdW-DF2 missed our pass mark (0.2 eV and 25%, with differences under 50% off and 85% right in sign). RPBE met it. Trends between faces are barely tested. No measured case had a halogen, a precursor or a large ligand, or was on Mo or a silicide.", "Against 9 binding energies of H, O and small molecules on Ru, Rh and Ir, derived from measurements, the mean absolute error was 0.33 eV (29% of the mean size) in rev-vdW-DF2, 0.49 (43%) in r²SCAN+rVV10, 0.33 (29%) in optB88-vdW and 0.29 (25%) in RPBE. In rev-vdW-DF2, all of them were too strong. RPBE's error is mostly that of NH₃ and two alkanes, which it binds too weakly or not at all. In rev-vdW-DF2, 7 differences between them of over 0.2 eV (0.61 on average) were 25% off, and 100% had the right sign. So rev-vdW-DF2 missed our pass mark (0.2 eV and 25%, with differences under 50% off and 85% right in sign). Trends between faces are barely tested. No measured case had a halogen, a precursor or a large ligand, or was on Mo or a compound."], "this_network": {"fragments": 102, "steps": {"with a saddle": 149, "with no saddle on their lowest proposed path": 1, "with an estimated top": 6}, "layers": 13}, "how_steps_are_given": "Each functional's list is the reaction energy and the barrier (electronic, in eV), and log10 of the rate constant per second at 200, 300 and 400 °C. All are for the bare face, and count from reactants that lie apart, so crowding changes them. A rate is the constant times each reactant's coverage, and a landing's is for one site at its dose's pressure. The bonds and the prefactor are rev-vdW-DF2's, and the prefactor goes with the electronic barrier at 300 °C. The lists of fastest steps rank only scissions, chosen transfers and desorption, and not additions or most other reverse steps, which may be faster.", "cycle": {"simulation": "rev-vdW-DF2's at 400 °C", "outcome": "no growth of Mo, with solid C favoured", "route": "A closed route for one unit of film, which doesn't run at any useful rate. It's pieced together from the commonest steps in any of that simulation's cycles, with a preference for taking up a co-reactant and for ordinary by-products. It builds more of a large ligand than it takes up, by running that ligand's breakdown backwards. That is unlikely to be real, as the listed steps can make few other large molecules.", "net": {"reaction": "MoH2Cp2(g) + 5/6 (CH3)3CNH2(g) → Mo(s) + 7/3 cyclo[CH2CH2CH2CHCH](g) + 5/6 CH3CN(g)", "electronic energy, and free energy at 200, 300 and 400 °C with each gas at 1 bar, in eV": {"rev-vdW-DF2": [0.1, -0.95, -1.18, -1.41], "r²SCAN+rVV10": [0.24, -0.81, -1.04, -1.27], "optB88-vdW": [0.0, -1.05, -1.28, -1.5], "RPBE": [-0.45, -1.5, -1.73, -1.96]}, "agreement": "The functionals agree on the sign at 300 °C, where they differ by up to 0.69 eV, or 53% of its mean size.", "by_other_methods": {"about": "Enthalpy at 298 K, partly from measurement. The gases and the solid's free atoms are in each method, in Gaussians, with rev-vdW-DF2's vibrations. The atoms condense by their elements' measured enthalpies of sublimation (CRC Handbook, 2000), and a compound forms from its elements in rev-vdW-DF2. It has no spin–orbit coupling, whose lowering of a heavy atom would put deposition further downhill. No rate or simulation uses it. Against the tabulated enthalpies of 12 reductions of gaseous halides and oxides by H₂, the mean absolute error was 0.46 eV (20% of the mean size) in ωB97M-V, 0.55 (23%) in ωB97M(2) and 0.35 (15%) in CCSD(T). So ωB97M-V missed our pass mark (0.5 eV and 15%). On the 26 reactions by which the slabs' methods were checked, the mean absolute error was 0.72 eV (21% of the mean size) in ωB97M-V, 0.85 (25%) in ωB97M(2) and 0.32 (9.4%) in CCSD(T). On the 3 that burn ligands, the mean absolute error was 1.68 eV (2.7% of the mean size) in ωB97M-V, 1.68 (2.7%) in ωB97M(2) and 0.32 (2.1%) in CCSD(T) (on the 1 that gave a value). No scored case had Rh or Ir.", "enthalpy_at_25_°C_eV": {"CCSD(T)": -0.32, "ωB97M-V": -0.62, "ωB97M(2)": -0.02}}}, "doses": [{"dose": "MoH2Cp2", "sum": "MoH2Cp2(g) + 10/3 CCHCHCC* → Mo(s) + 7/3 cyclo[CH2CH2CH2CHCH](g) + 15/2 C2*", "steps": [{"step": "MoH2Cp2(g) → MoH2Cp2*", "rev-vdW-DF2": [-4.62, 0.0, 3.7, 3.7, 3.7], "r²SCAN+rVV10": [-5.03, 0.0, 3.7, 3.7, 3.7], "optB88-vdW": [-4.42, 0.0, 3.7, 3.7, 3.7], "RPBE": [-2.34, 0.0, 3.7, 3.7, 3.7]}, {"step": "MoH2Cp2* → MoHCp2* + H*, with no saddle by assumption", "note": "Many starts of MoH2Cp2* fell apart as they relaxed on the learned potential PET-MAD, so the simulation lets it split and rejoin with no saddle, beside any path that has one. DFT didn't test that.", "reaction_energy_eV": {"rev-vdW-DF2": -0.2, "r²SCAN+rVV10": -0.22, "optB88-vdW": -0.19, "RPBE": -0.21}}, {"step": "MoHCp2* → MoCp2* + H*", "rev-vdW-DF2": [-0.12, 0.1, 12.2, 12.3, 12.4], "r²SCAN+rVV10": [-0.17, 0.11, 12.1, 12.2, 12.3], "optB88-vdW": [-0.11, 0.11, 12.1, 12.2, 12.4], "RPBE": [-0.11, 0.12, 11.9, 12.1, 12.2], "bonds_at_the_saddle": "Mo–H 2.58 Å", "log10_prefactor": 13.2}, {"step": "MoCp2* → Mo(Cp)* + (Cp)*", "rev-vdW-DF2": [-0.1, 0.43, 8.1, 9.0, 9.7], "r²SCAN+rVV10": [-0.09, 0.48, 7.5, 8.6, 9.3], "optB88-vdW": [-0.06, 0.29, 9.6, 10.3, 10.8], "RPBE": [0.15, 0.16, 11.0, 11.4, 11.8], "bonds_at_the_saddle": "Mo–C 3.42 Å", "log10_prefactor": 12.8}, {"step": "Mo(Cp)* → Mo* + (Cp)*", "rev-vdW-DF2": [-0.03, 0.15, 11.0, 11.3, 11.5], "r²SCAN+rVV10": [-0.05, 0.18, 10.7, 11.1, 11.3], "optB88-vdW": [-0.07, 0.11, 11.4, 11.7, 11.9], "RPBE": [-0.12, 0.11, 11.4, 11.6, 11.8], "bonds_at_the_saddle": "Mo–C 3.27 Å", "log10_prefactor": 12.6}, {"step": "CCHCHCC* → CHCC* + CHC*", "times": "3", "rev-vdW-DF2": [-0.28, 1.07, 2.7, 4.6, 5.9], "r²SCAN+rVV10": [-0.41, 1.03, 3.1, 4.9, 6.1], "optB88-vdW": [-0.2, 1.16, 1.7, 3.7, 5.1], "RPBE": [-0.21, 1.17, 1.6, 3.6, 5.1], "bonds_at_the_saddle": "C–C 1.90 Å", "log10_prefactor": 13.9}, {"step": "CHCC* → C2* + CH*", "times": "3", "rev-vdW-DF2": [-0.85, 0.48, 8.3, 9.1, 9.8], "r²SCAN+rVV10": [-0.97, 0.49, 8.2, 9.1, 9.7], "optB88-vdW": [-0.89, 0.47, 8.4, 9.2, 9.8], "RPBE": [-0.89, 0.48, 8.3, 9.2, 9.8], "bonds_at_the_saddle": "C–C 1.95 Å", "log10_prefactor": 13.4}, {"step": "CHC* → C2* + H*", "times": "3", "rev-vdW-DF2": [-0.15, 1.0, 3.8, 5.5, 6.6], "r²SCAN+rVV10": [-0.21, 1.02, 3.6, 5.3, 6.5], "optB88-vdW": [-0.14, 1.05, 3.3, 5.1, 6.3], "RPBE": [-0.1, 1.05, 3.3, 5.0, 6.3], "bonds_at_the_saddle": "C–H 1.39 Å", "log10_prefactor": 14.3}, {"step": "CH* → C* + H*", "times": "3", "rev-vdW-DF2": [-0.01, 1.11, 2.3, 4.2, 5.5], "r²SCAN+rVV10": [-0.03, 1.18, 1.5, 3.5, 4.9], "optB88-vdW": [0.04, 1.17, 1.6, 3.6, 5.0], "RPBE": [0.16, 1.24, 0.9, 3.0, 4.5], "bonds_at_the_saddle": "C–H 1.53 Å", "log10_prefactor": 13.9}, {"step": "CCHCHCC* + H* → CCHCHCHC*", "times": "1/3", "rev-vdW-DF2": [0.39, 0.99, 2.3, 4.2, 5.5], "r²SCAN+rVV10": [0.49, 1.08, 1.4, 3.4, 4.9], "optB88-vdW": [0.32, 1.01, 2.1, 4.0, 5.3], "RPBE": [0.3, 1.02, 2.1, 4.0, 5.3], "bonds_at_the_saddle": "C–H 1.45 Å", "log10_prefactor": 12.9}, {"step": "CCHCHCHC* → cyclo[CCCHCHCH]*", "times": "1/3", "rev-vdW-DF2": [0.43, 1.26, -0.1, 2.2, 3.8], "r²SCAN+rVV10": [0.46, 1.27, -0.3, 2.0, 3.7], "optB88-vdW": [0.48, 1.33, -0.9, 1.5, 3.3], "RPBE": [0.44, 1.3, -0.6, 1.8, 3.4], "bonds_at_the_saddle": "C–C 1.97 Å", "log10_prefactor": 13.2}, {"step": "cyclo[CCCHCHCH]* + H* → cyclo[CCHCHCHCH]*", "times": "1/3", "rev-vdW-DF2": [0.54, 1.11, 1.7, 3.8, 5.2], "r²SCAN+rVV10": [0.61, 1.2, 0.8, 3.0, 4.5], "optB88-vdW": [0.5, 1.12, 1.6, 3.7, 5.1], "RPBE": [0.5, 1.11, 1.8, 3.8, 5.2], "bonds_at_the_saddle": "C–H 1.61 Å", "log10_prefactor": 13.5}, {"step": "cyclo[CCHCHCHCH]* + H* → (Cp)*", "times": "1/3", "rev-vdW-DF2": [0.31, 1.06, 1.9, 3.9, 5.3], "r²SCAN+rVV10": [0.41, 1.16, 0.9, 3.0, 4.5], "optB88-vdW": [0.29, 1.09, 1.6, 3.6, 5.0], "RPBE": [0.27, 1.05, 2.0, 3.9, 5.3], "bonds_at_the_saddle": "C–H 1.51 Å", "log10_prefactor": 13.2}, {"step": "(Cp)* + H* → CpH*", "times": "7/3", "rev-vdW-DF2": [0.68, 0.93, 3.5, 5.2, 6.4], "r²SCAN+rVV10": [0.73, 0.98, 2.9, 4.7, 6.0], "optB88-vdW": [0.66, 0.98, 3.0, 4.7, 6.0], "RPBE": [0.63, 0.95, 3.3, 5.0, 6.2], "bonds_at_the_saddle": "C–H 1.48 Å", "log10_prefactor": 13.3}, {"step": "CpH* + H* → cyclo[CH2CH2CHCHCH]*", "times": "7/3", "rev-vdW-DF2": [0.62, 0.76, 4.8, 6.2, 7.3], "r²SCAN+rVV10": [0.7, 0.84, 4.0, 5.6, 6.8], "optB88-vdW": [0.57, 0.77, 4.7, 6.2, 7.3], "RPBE": [0.46, 0.73, 5.2, 6.6, 7.6], "bonds_at_the_saddle": "C–H 1.50 Å", "log10_prefactor": 13.0}, {"step": "cyclo[CH2CH2CHCHCH]* + H* → cyclo[CH2CH2CH2CHCH]*", "times": "7/3", "rev-vdW-DF2": [0.28, 0.62, 6.0, 7.1, 7.9], "r²SCAN+rVV10": [0.32, 0.65, 5.7, 6.9, 7.8], "optB88-vdW": [0.24, 0.68, 5.4, 6.7, 7.5], "RPBE": [0.13, 0.67, 5.5, 6.7, 7.6], "bonds_at_the_saddle": "C–H 1.54 Å", "log10_prefactor": 12.6}, {"step": "cyclo[CH2CH2CH2CHCH]* → cyclo[CH2CH2CH2CHCH](g)", "times": "7/3", "rev-vdW-DF2": [1.84, 1.84, -1.8, 1.6, 4.0], "r²SCAN+rVV10": [2.09, 2.09, -4.5, -0.6, 2.1], "optB88-vdW": [1.73, 1.73, -0.7, 2.5, 4.8], "RPBE": [0.56, 0.56, 11.8, 12.8, 13.1], "log10_prefactor": 17.8}, {"step": "2 C* → C2*", "times": "3/2", "rev-vdW-DF2": [-0.13, 1.65, -4.3, -1.3, 0.9], "r²SCAN+rVV10": [-0.1, 1.72, -5.0, -1.9, 0.4], "optB88-vdW": [-0.21, 1.57, -3.5, -0.6, 1.4], "RPBE": [-0.35, 1.39, -1.5, 1.1, 2.8], "bonds_at_the_saddle": "C–C 2.06 Å", "log10_prefactor": 13.2}, {"step": "Mo* → Mo(s)", "reaction_energy_eV": {"rev-vdW-DF2": -1.12, "r²SCAN+rVV10": -1.18, "optB88-vdW": -1.03, "RPBE": -0.99}}]}, {"dose": "(CH3)3CNH2", "sum": "5/6 (CH3)3CNH2(g) + 15/2 C2* → 10/3 CCHCHCC* + 5/6 CH3CN(g)", "steps": [{"step": "(CH3)3CNH2(g) → (CH3)3CNH2*", "times": "5/6", "rev-vdW-DF2": [-1.34, 0.0, 5.0, 4.9, 4.9], "r²SCAN+rVV10": [-1.49, 0.0, 5.0, 4.9, 4.9], "optB88-vdW": [-1.4, 0.0, 5.0, 4.9, 4.9], "RPBE": [-0.36, 0.0, 4.2, 3.8, 3.5]}, {"step": "(CH3)3CNH2* → (CH3)3CNH* + H*", "times": "5/6", "rev-vdW-DF2": [-0.88, 0.67, 7.3, 8.3, 8.9], "r²SCAN+rVV10": [-0.97, 0.68, 7.2, 8.2, 8.9], "optB88-vdW": [-0.83, 0.75, 6.5, 7.6, 8.4], "RPBE": [-0.57, 0.92, 4.7, 6.1, 7.1], "bonds_at_the_saddle": "N–H 1.34 Å", "log10_prefactor": 14.2}, {"step": "(CH3)3CNH* → (CH3)3CN* + H*", "times": "5/6", "rev-vdW-DF2": [-1.12, 0.32, 11.5, 11.9, 12.1], "r²SCAN+rVV10": [-1.22, 0.32, 11.5, 11.9, 12.1], "optB88-vdW": [-1.13, 0.36, 11.1, 11.5, 11.8], "RPBE": [-1.04, 0.35, 11.2, 11.6, 11.9], "bonds_at_the_saddle": "N–H 1.27 Å", "log10_prefactor": 14.6}, {"step": "(CH3)3CN* → CH3C(CH2)(CH3)N* + H*", "times": "5/6", "rev-vdW-DF2": [-0.26, 0.86, 5.0, 6.4, 7.3], "r²SCAN+rVV10": [-0.32, 0.9, 4.6, 6.0, 7.0], "optB88-vdW": [-0.15, 0.95, 4.1, 5.6, 6.7], "RPBE": [-0.01, 1.01, 3.5, 5.1, 6.2], "bonds_at_the_saddle": "C–H 1.56 Å", "log10_prefactor": 14.0}, {"step": "CH3C(CH2)(CH3)N* → CH3C(CH3)N* + CH2*", "times": "5/6", "rev-vdW-DF2": [-0.21, 0.54, 8.3, 9.2, 9.9], "r²SCAN+rVV10": [-0.28, 0.55, 8.2, 9.1, 9.8], "optB88-vdW": [-0.18, 0.57, 8.0, 9.0, 9.7], "RPBE": [-0.23, 0.59, 7.7, 8.7, 9.5], "bonds_at_the_saddle": "C–C 2.11 Å", "log10_prefactor": 14.0}, {"step": "CH3C(CH3)N* → CH3C(CH2)N* + H*", "times": "5/6", "rev-vdW-DF2": [-0.66, 0.54, 8.2, 8.9, 9.5], "r²SCAN+rVV10": [-0.76, 0.51, 8.5, 9.2, 9.7], "optB88-vdW": [-0.56, 0.62, 7.3, 8.2, 8.9], "RPBE": [-0.49, 0.67, 6.8, 7.8, 8.5], "bonds_at_the_saddle": "C–H 1.44 Å", "log10_prefactor": 13.7}, {"step": "CH3C(CH2)N* → CH3C(CH)N* + H*", "times": "5/6", "rev-vdW-DF2": [-0.41, 0.45, 9.5, 10.1, 10.6], "r²SCAN+rVV10": [-0.47, 0.46, 9.3, 10.0, 10.5], "optB88-vdW": [-0.41, 0.48, 9.1, 9.8, 10.4], "RPBE": [-0.39, 0.47, 9.3, 10.0, 10.5], "bonds_at_the_saddle": "C–H 1.56 Å", "log10_prefactor": 14.1}, {"step": "CH3C(CH)N* → CH3CN* + CH*", "times": "5/6", "rev-vdW-DF2": [-0.65, 0.61, 7.2, 8.3, 9.0], "r²SCAN+rVV10": [-0.81, 0.57, 7.7, 8.7, 9.4], "optB88-vdW": [-0.59, 0.69, 6.4, 7.6, 8.5], "RPBE": [-0.64, 0.69, 6.4, 7.5, 8.4], "bonds_at_the_saddle": "C–C 1.95 Å", "log10_prefactor": 13.7}, {"step": "CH3CN* → CH3CN(g)", "times": "5/6", "rev-vdW-DF2": [3.22, 3.22, -16.6, -10.7, -6.6], "r²SCAN+rVV10": [3.49, 3.49, -19.5, -13.1, -8.6], "optB88-vdW": [3.1, 3.1, -15.4, -9.7, -5.7], "RPBE": [2.25, 2.25, -6.2, -2.1, 0.7], "log10_prefactor": 17.6}, {"step": "C2* → 2 C*", "times": "5/6", "rev-vdW-DF2": [0.13, 1.78, -5.2, -2.0, 0.3], "r²SCAN+rVV10": [0.1, 1.82, -5.6, -2.3, 0.1], "optB88-vdW": [0.21, 1.78, -5.1, -1.9, 0.4], "RPBE": [0.35, 1.74, -4.7, -1.5, 0.7], "bonds_at_the_saddle": "C–C 2.06 Å", "log10_prefactor": 13.7}, {"step": "CH2* → CH* + H*", "times": "5/6", "rev-vdW-DF2": [-0.77, 0.17, 11.3, 11.5, 11.6], "r²SCAN+rVV10": [-0.85, 0.16, 11.4, 11.5, 11.7], "optB88-vdW": [-0.77, 0.2, 11.0, 11.2, 11.4], "RPBE": [-0.75, 0.18, 11.2, 11.4, 11.5], "bonds_at_the_saddle": "C–H 1.51 Å", "log10_prefactor": 13.0}, {"step": "C2* + H* → CHC*", "times": "10/3", "rev-vdW-DF2": [0.15, 1.15, 1.3, 3.4, 4.9], "r²SCAN+rVV10": [0.21, 1.24, 0.4, 2.6, 4.2], "optB88-vdW": [0.14, 1.19, 0.9, 3.0, 4.6], "RPBE": [0.1, 1.15, 1.3, 3.4, 4.9], "bonds_at_the_saddle": "C–H 1.39 Å", "log10_prefactor": 13.5}, {"step": "C* + H* → CH*", "times": "5/3", "rev-vdW-DF2": [0.01, 1.12, 1.5, 3.6, 5.0], "r²SCAN+rVV10": [0.03, 1.21, 0.5, 2.7, 4.3], "optB88-vdW": [-0.04, 1.13, 1.4, 3.5, 4.9], "RPBE": [-0.16, 1.08, 1.9, 3.9, 5.3], "bonds_at_the_saddle": "C–H 1.53 Å", "log10_prefactor": 13.4}, {"step": "C2* + CH* → CHCC*", "times": "10/3", "rev-vdW-DF2": [0.85, 1.33, -1.2, 1.3, 3.1], "r²SCAN+rVV10": [0.97, 1.46, -2.5, 0.2, 2.1], "optB88-vdW": [0.89, 1.36, -1.5, 1.0, 2.8], "RPBE": [0.89, 1.37, -1.6, 1.0, 2.8], "bonds_at_the_saddle": "C–C 1.95 Å", "log10_prefactor": 13.0}, {"step": "CHCC* + CHC* → CCHCHCC*", "times": "10/3", "rev-vdW-DF2": [0.28, 1.34, -1.6, 0.9, 2.7], "r²SCAN+rVV10": [0.41, 1.44, -2.6, 0.1, 2.0], "optB88-vdW": [0.2, 1.36, -1.7, 0.8, 2.6], "RPBE": [0.21, 1.38, -2.0, 0.6, 2.4], "bonds_at_the_saddle": "C–C 1.90 Å", "log10_prefactor": 12.8}]}]}, "competing_reactions": {"fastest_steps_of_each_reactant_and_ligand": {"MoH2Cp2*": [{"step": "MoH2Cp2* → MoHCp2* + H*, with no saddle by assumption", "values": "as above"}, {"step": "MoH2Cp2* → MoHCp2* + H*", "rev-vdW-DF2": [-0.2, 0.12, 12.1, 12.3, 12.5], "r²SCAN+rVV10": [-0.22, 0.15, 11.9, 12.1, 12.3], "optB88-vdW": [-0.19, 0.13, 12.0, 12.2, 12.4], "RPBE": [-0.21, 0.16, 11.8, 12.0, 12.2], "bonds_at_the_saddle": "Mo–H 2.42 Å", "log10_prefactor": 13.4}, {"step": "MoH2Cp2* → MoH2(Cp)* + (Cp)*", "rev-vdW-DF2": [-0.31, 0.31, 9.9, 10.6, 11.0], "r²SCAN+rVV10": [-0.38, 0.3, 10.0, 10.6, 11.0], "optB88-vdW": [-0.39, 0.27, 10.4, 10.9, 11.3], "RPBE": [-0.68, 0.18, 11.3, 11.7, 12.0], "bonds_at_the_saddle": "Mo–C 3.00 Å", "log10_prefactor": 13.3}, {"step": "MoH2Cp2* → MoH2Cp2(g)", "rev-vdW-DF2": [4.62, 4.62, -32.6, -23.8, -17.7], "r²SCAN+rVV10": [5.03, 5.03, -36.9, -27.4, -20.7], "optB88-vdW": [4.42, 4.42, -30.4, -22.0, -16.2], "RPBE": [2.34, 2.34, -8.3, -3.8, -0.7], "log10_prefactor": 16.8}], "(CH3)3CNH2*": [{"step": "(CH3)3CNH2* → (CH3)3CNH* + H*", "values": "as above"}, {"step": "(CH3)3CNH2* → CH3C(CH2)(CH3)NH2* + H*", "rev-vdW-DF2": [-0.56, 0.64, 6.9, 7.8, 8.5], "r²SCAN+rVV10": [-0.65, 0.66, 6.7, 7.7, 8.3], "optB88-vdW": [-0.47, 0.72, 6.0, 7.1, 7.9], "RPBE": [-0.25, 0.87, 4.5, 5.8, 6.8], "bonds_at_the_saddle": "C–H 1.54 Å", "log10_prefactor": 13.4}, {"step": "(CH3)3CNH2* → (CH3)3CNH2(g)", "rev-vdW-DF2": [1.34, 1.34, 3.3, 5.6, 7.2], "r²SCAN+rVV10": [1.49, 1.49, 1.7, 4.3, 6.1], "optB88-vdW": [1.4, 1.4, 2.7, 5.1, 6.8], "RPBE": [0.36, 0.36, 13.0, 13.1, 13.1], "log10_prefactor": 17.4}], "(Cp)*": [{"step": "(Cp)* → CHCHCHCHCH*", "rev-vdW-DF2": [-0.53, 0.63, 6.7, 7.8, 8.6], "r²SCAN+rVV10": [-0.61, 0.65, 6.6, 7.7, 8.5], "optB88-vdW": [-0.52, 0.66, 6.4, 7.6, 8.4], "RPBE": [-0.46, 0.69, 6.2, 7.4, 8.2], "bonds_at_the_saddle": "C–C 2.00 Å", "log10_prefactor": 13.4}, {"step": "(Cp)* → cyclo[CCHCHCHCH]* + H*", "rev-vdW-DF2": [-0.31, 0.75, 6.2, 7.3, 8.2], "r²SCAN+rVV10": [-0.41, 0.75, 6.2, 7.4, 8.2], "optB88-vdW": [-0.29, 0.8, 5.7, 6.9, 7.8], "RPBE": [-0.27, 0.78, 5.9, 7.1, 8.0], "bonds_at_the_saddle": "C–H 1.51 Å", "log10_prefactor": 14.0}]}, "the_precursor_alone": {"about": "One dose and purge of the precursor on the clean face at 400 °C, in rev-vdW-DF2's simulation.", "gases_given_off_less_taken_up_per_nm2": {"H2(g)": 8.6, "MoH2Cp2(g)": -1.5, "C2H2(g)": 0.011, "CpH(g)": 0.0056}, "left_on_each_nm2": {"C2*": 6.4, "C*": 0.84, "CCHCHCC*": 0.23}, "one_of_its_routes": "MoH2Cp2(g) → Mo(s) + 6 H2(g) + 5 C2*", "steps": [{"step": "MoH2Cp2(g) → MoH2Cp2*", "values": "as above"}, {"step": "MoH2Cp2* → MoHCp2* + H*, with no saddle by assumption", "values": "as above"}, {"step": "MoHCp2* → MoCp2* + H*", "values": "as above"}, {"step": "MoCp2* → Mo(Cp)* + (Cp)*", "values": "as above"}, {"step": "Mo(Cp)* → Mo* + (Cp)*", "values": "as above"}, {"step": "(Cp)* → CHCHCHCHCH*", "times": "2", "values": "as above"}, {"step": "CHCHCHCHCH* → CHCHCCHCH* + H*", "times": "2", "rev-vdW-DF2": [-0.44, 0.43, 10.5, 11.0, 11.4], "r²SCAN+rVV10": [-0.53, 0.4, 10.7, 11.2, 11.6], "optB88-vdW": [-0.42, 0.48, 9.9, 10.5, 11.0], "RPBE": [-0.38, 0.49, 9.8, 10.5, 10.9], "bonds_at_the_saddle": "C–H 1.54 Å", "log10_prefactor": 14.8}, {"step": "CHCHCCHCH* → CHCHCCH* + CH*", "times": "2", "rev-vdW-DF2": [-0.7, 0.56, 7.8, 8.7, 9.4], "r²SCAN+rVV10": [-0.83, 0.51, 8.3, 9.2, 9.8], "optB88-vdW": [-0.64, 0.67, 6.5, 7.7, 8.6], "RPBE": [-0.72, 0.61, 7.2, 8.2, 9.0], "bonds_at_the_saddle": "C–C 1.90 Å", "log10_prefactor": 13.6}, {"step": "CHCHCCH* → C2H2* + CHC*", "times": "2", "rev-vdW-DF2": [-0.95, 0.41, 8.9, 9.6, 10.1], "r²SCAN+rVV10": [-1.09, 0.4, 9.0, 9.7, 10.2], "optB88-vdW": [-0.95, 0.46, 8.4, 9.2, 9.8], "RPBE": [-0.97, 0.46, 8.4, 9.2, 9.8], "bonds_at_the_saddle": "C–C 1.85 Å", "log10_prefactor": 13.2}, {"step": "C2H2* → CHC* + H*", "times": "2", "rev-vdW-DF2": [-0.03, 1.07, 3.5, 5.3, 6.5], "r²SCAN+rVV10": [-0.08, 1.12, 3.0, 4.8, 6.1], "optB88-vdW": [-0.01, 1.1, 3.2, 5.0, 6.3], "RPBE": [0.01, 1.12, 3.0, 4.9, 6.2], "bonds_at_the_saddle": "C–H 1.69 Å", "log10_prefactor": 14.7}, {"step": "CHC* → C2* + H*", "times": "4", "values": "as above"}, {"step": "CH* → C* + H*", "times": "2", "values": "as above"}, {"step": "2 C* → C2*", "values": "as above"}, {"step": "2 H* → H2*, with no saddle by assumption", "times": "6", "note": "Many starts of H2* fell apart as they relaxed on the learned potential PET-MAD, so the simulation lets it split and rejoin with no saddle, beside any path that has one. DFT didn't test that.", "reaction_energy_eV": {"rev-vdW-DF2": 1.01, "r²SCAN+rVV10": 1.13, "optB88-vdW": 0.99, "RPBE": 0.95}}, {"step": "H2* → H2(g)", "times": "6", "rev-vdW-DF2": [0.4, 0.4, 10.5, 11.1, 11.6], "r²SCAN+rVV10": [0.49, 0.49, 9.5, 10.3, 10.9], "optB88-vdW": [0.35, 0.35, 11.0, 11.6, 11.9], "RPBE": [0.21, 0.21, 12.6, 12.8, 13.0], "log10_prefactor": 14.7}, {"step": "Mo* → Mo(s)", "values": "as above"}]}, "by_thermodynamics": {"about": "Each reactant's most favourable overall reaction by itself or with the film, whatever its rate, among the calculated solids and this network's gases, by rev-vdW-DF2's free energy at 300 °C.", "MoH2Cp2": {"reaction": "19 Mo(s) + MoH2Cp2(g) → 10 Mo2C(s) + 6 H2(g)", "electronic energy, and free energy at 200, 300 and 400 °C with each gas at 1 bar, in eV": {"rev-vdW-DF2": [-7.08, -11.15, -11.71, -12.3], "r²SCAN+rVV10": [-6.01, -10.07, -10.64, -11.23], "optB88-vdW": [-6.64, -10.7, -11.27, -11.86], "RPBE": [-4.25, -8.32, -8.88, -9.47]}, "agreement": "The functionals agree on the sign at 300 °C, where they differ by up to 2.83 eV, or 27% of its mean size."}, "(CH3)3CNH2": {"reaction": "10 Mo(s) + (CH3)3CNH2(g) → 4 Mo2C(s) + Mo2N(s) + 11/2 H2(g)", "electronic energy, and free energy at 200, 300 and 400 °C with each gas at 1 bar, in eV": {"rev-vdW-DF2": [-1.01, -4.74, -5.25, -5.78], "r²SCAN+rVV10": [-0.18, -3.91, -4.42, -4.95], "optB88-vdW": [-0.9, -4.63, -5.13, -5.66], "RPBE": [0.59, -3.14, -3.65, -4.18]}, "agreement": "The functionals agree on the sign at 300 °C, where they differ by up to 1.60 eV, or 35% of its mean size."}}, "decomposition_in_the_gas": {"method": "Single points in Gaussian bases in our DFT code, on PBE0-D3(BJ) structures, for the single steps that a search with the learned potential OrbMol-v2 found likeliest. Saddles have transition-state theory's rates, and bonds that break without one a ceiling, from rejoining at every collision. The rates are for 10 Pa of the vapour in 100 Pa of N2, and are forward ones alone, so less is lost where the products rejoin. Surfaces, chains and routes of several steps aren't counted, and can be far faster. Against 5 measured rates of silanes' and aluminium alkyls' eliminations at high pressure, the rates were off by a mean factor of 18.1 in ωB97M-V, 19.8 in PBE0-D3(BJ) and 86.0 in r²SCAN-D4. As free-energy barriers, in ωB97M-V, 8 differences between them of over 0.2 eV (0.68 on average) were 29% off, and 100% had the right sign. So ωB97M-V missed our pass mark (tenfold, with differences under 50% off and 85% right in sign). No transition metal's rate was checked, nor the slowing at low pressure. These rates aren't in the simulation.", "MoH2Cp2": {"fastest_at_400_°C": "MoH2Cp2 → MoCp2 + H2", "doubts": ["Some of these results are doubtful; see the notes after them."], "log10 of a ceiling on the calculated channels' forward rate per second at 200, 300 and 400 °C": {"ωB97M-V": [-1.3, 1.6, 3.7], "PBE0-D3(BJ)": [-1.9, 1.2, 3.3], "r²SCAN-D4": [-2.4, 0.8, 3.0], "ωB97M(2)": [-4.0, -0.6, 1.8]}, "notes_on_the_results": {"doubts": ["The fastest channel, MoH2Cp2 → MoCp2 + H2, needs a change of spin, so its real rate may be lower by many powers of ten.", "CCSD(T)'s barrier of MoH2Cp2 → MoCp2 + H2 isn't given, as its restricted orbitals can't hold opposed spins."]}}, "(CH3)3CNH2": {"fastest_at_400_°C": "(CH3)3CNH2 → CH3C(CH3)NH2 + CH3", "log10 of a ceiling on the calculated channels' forward rate per second at 200, 300 and 400 °C": {"ωB97M-V": [-17.9, -11.6, -7.0], "PBE0-D3(BJ)": [-16.1, -9.9, -5.6], "r²SCAN-D4": [-13.8, -7.9, -3.9], "ωB97M(2)": [-18.6, -12.3, -7.6], "CCSD(T)": [-18.3, -11.8, -7.1]}}}}, "simulated_growth": {"about": "Simulated every 25 °C. Growth is the metal's atoms a nm² in the last cycle, and counts from 0.15. It's unlimited, as in chemical vapour deposition, if it's over 30 or if a dose of the precursor by itself still deposits over a quarter as much after 200 to 1,900 s of it, on the shared steps, which lack any traps or routes that this cycle's add. That deposit may then still be changing, by tenfold or more. What one reactant deposits otherwise is named at about that share, and etching is a net loss of the metal. Such rates assume an endless supply of gas. Self-limited growth needn't be saturated, since the cycle may clear the residues that stop a reactant by itself. A window is where growth is self-limited, the metal's share of the deposit is within 9 at.% of the film's, the precursor doesn't go on depositing with its residues, and no foreign solid is named. One is named only if it's favoured at the end of every dose (in unlimited growth, of the precursor's), among the elements and the incomplete set of compounds, nearly all binary, that were calculated. The face also has to hold over one atom a nm² of each of its foreign elements, even if only in whole ligands, so a solid may be favoured within a window too. Of several, the one that gains most for each of its atoms is named, though another may be more stable. All four functionals put every checked deposition from a halide, a carbonyl or RuO4 too far uphill, by about half of its enthalpy's mean size, so a lack of growth, or etching, may be false even where they agree.", "doubt": "As the precursor lands, a ligand already lets go of much of its hold on the metal, so its binding includes that, and its first barriers aren't those of the whole molecule. Whether a search finds such a form is partly chance, and can make similar precursors' binding differ by over 2 eV. The precursor's carbon has no sink in the model's main runs, so any that stays shuts the face, and limits the growth by assumption. A lack of deposition by the precursor alone, or a window's upper end, is therefore no sign that it's stable. In the other limit, if its carbon can also become graphite with no barrier, which may be too easy, the precursor alone first goes on depositing at 75 °C in rev-vdW-DF2. Only bare C atoms and chains become graphite, so any other fragments can jam the face, and delay that by over 100 K.", "rev-vdW-DF2": {"outcomes": {"50 to 650 °C": "no growth of Mo, with solid C favoured"}, "°C": [100, 150, 200, 250, 300, 350, 400], "Mo in a cycle": [0, 0, 0, 0, 0, 0, 0], "Mo from the precursor alone, with no sink for its carbon": [0, 0, 0, 0, 0, 0, 0], "Mo from the precursor alone, if its residues can form solids, and its carbon graphite, with no barrier": [0.98, 12, 17, 18, 100, 930, 130000], "C left in broken ligands by its first dose": [17, 16, 16, 16, 15, 15, 15], "at_400_°C_where_the_cycles_give_no_growth": {"left_on_each_nm2": {"C2*": 6.4, "C*": 1.0, "CCHCHCC*": 0.18}}}, "r²SCAN+rVV10": {"outcomes": {"50 to 650 °C": "no growth of Mo, with solid C favoured"}, "°C": [100, 150, 200, 250, 300, 350, 400], "Mo in a cycle": [0, 0, 0, 0, 0, 0, 0], "Mo from the precursor alone, with no sink for its carbon": [0, 0, 0, 0, 0, 0, 0], "Mo from the precursor alone, if its residues can form solids, and its carbon graphite, with no barrier": [0.37, 4.4, 26, 17, 61, 510, 130000], "C left in broken ligands by its first dose": [17, 17, 16, 16, 16, 15, 15], "at_400_°C_where_the_cycles_give_no_growth": {"left_on_each_nm2": {"C2*": 6.5, "C*": 0.46, "CCHCHCC*": 0.26}}}, "optB88-vdW": {"outcomes": {"50 to 650 °C": "no growth of Mo, with solid C favoured"}, "°C": [100, 150, 200, 250, 300, 350, 400], "Mo in a cycle": [0, 0, 0, 0, 0, 0, 0], "Mo from the precursor alone, with no sink for its carbon": [0, 0, 0, 0, 0, 0, 0], "Mo from the precursor alone, if its residues can form solids, and its carbon graphite, with no barrier": [0.056, 0, 16, 14, 26, 180, 1400], "C left in broken ligands by its first dose": [17, 16, 16, 16, 16, 15, 15], "at_400_°C_where_the_cycles_give_no_growth": {"left_on_each_nm2": {"C2*": 6.2, "C*": 1.3, "CCHCHCC*": 0.22}}}, "RPBE": {"outcomes": {"50 to 650 °C": "no growth of Mo, with solid C favoured"}, "°C": [100, 150, 200, 250, 300, 350, 400], "Mo in a cycle": [0, 0, 0, 0, 0, 0, 0], "Mo from the precursor alone, with no sink for its carbon": [0, 0, 0, 0, 0, 0, 0], "Mo from the precursor alone, if its residues can form solids, and its carbon graphite, with no barrier": [0.16, 6.5, 11, 120, 1600, 17000, 130000], "C left in broken ligands by its first dose": [14, 14, 13, 13, 13, 12, 12], "at_400_°C_where_the_cycles_give_no_growth": {"left_on_each_nm2": {"C2*": 5.9, "C*": 0.94}, "most_limiting_step": "The face is still slowly filling with C, of which the doses remove less than they bring."}}, "rev-vdW-DF2, if every adsorbate crowds every other": {"50 to 650 °C": "no growth of Mo, with solid C favoured"}}, "one_simulated_cycle": {"about": "Cycle 100 of rev-vdW-DF2's simulation at 400 °C, on each nm². Only the largest amounts are given.", "doses": [{"dose": "MoH2Cp2", "gases_given_off_less_taken_up": {}, "left_after_its_purge": {"C2*": 6.4, "C*": 1.0, "CCHCHCC*": 0.18}}, {"dose": "(CH3)3CNH2", "gases_given_off_less_taken_up": {}, "left_after_its_purge": {"C2*": 6.4, "C*": 1.0, "CCHCHCC*": 0.18}}]}, "simulated_window_up_to_400_°C": {"rev-vdW-DF2": "none", "r²SCAN+rVV10": "none", "optB88-vdW": "none", "RPBE": "none", "agreement": "No functional has one.", "rev-vdW-DF2, if every adsorbate crowds every other": "none"}}